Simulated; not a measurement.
{"formula": "B4C", "space_group": "Cm", "property": "a dopant's or impurity's charge states, levels and formation energy", "of": {"defect": "interstitial O"}, "series": ["Guests between the atoms in B4C (Cm)", "O between the atoms in different crystals"], "results": {"r²SCAN": {"method": {"name": "r²SCAN supercell at one k-point, searched from several starting structures in PBEsol, corrected for its size, and set against HSE06's band edges, with the energies of the states that are stable or nearly so from a larger supercell of 315 atoms", "program": "VASP 6.6.1 for the supercells and the alignment of the band edges, and our DFT code for the host's permittivities, gap in HSE06 and competing phases, with our own scripts for the search, the relaxations and the size correction", "known_error": "As it's run here, against 10 measured levels of interstitials (all in Si or Ge), this method was 0.08 eV off on average, or 7% of the gap (18% at worst), where guessing mid-gap is 27% off. Any that it didn't find in the gap (2) count as at its edge. That passed our mark. The tests of the method as it's run here weren't blind: the calculation, and our rules for which values count, were refined after results on those cases had been seen, though nothing was fitted to them. Formation energies were checked only for 8 interstitial 3d metals in Si, and were 0.43 eV (16%) from measured ones on average, and mostly too low.", "formation_energies": "They are VASP's, all raised by 0.04 eV, which is our DFT code's difference from it on single points at a charge of 0, each with its own elements. That is because VASP's PAW files here are lighter."}, "values": {"host_band_gap_in_HSE06_eV": 3.8, "stable_charges": [0], "transition_levels": [], "formation_energy_with_fermi_level_at_valence_band_top_eV": {"+1": 3.19, "0": 2.58, "-2": 10.5}, "formation_energy_with_fermi_level_in_mid_gap_eV": 2.58, "growth_for_these_energies": {"favours_the_defect": "most", "chemical_potentials_from_elements_at_0_K_eV": {"O": -4.32}, "in_equilibrium_with": ["elemental C", "solid B₆O from the Materials Project"]}}, "bader_charges": {"method": "Bader's partition of r²SCAN's density in our DFT code, on VASP's structures and spins, in units of e. They are usually much smaller than formal charges.", "by_the_cell's_charge": {"0": {"guest": -1.69, "nearest_neighbours": [{"element": "B", "count": 3, "mean_charge": 0.97, "in_the_perfect_crystal": 0.83}]}}}, "second_code": {"method": "Our DFT code repeated the stable states in r²SCAN as single points on VASP's structures and spins, with its own PAW files and its own energies of the elements. It then searched each for a lower electronic state, with the spin free and the atoms held. The structures, the band edges, any change in a larger supercell and any hydrogen-like estimate are taken from the first calculation, so those aren't checked.", "formation_energy_from_the_elements_in_mid_gap": {"VASP_eV": -1.78, "dft_eV": -1.75, "difference_as_percent": 2.0}, "search_by_charge": {"0": "It found no state more than 0.05 eV lower."}}}, "HSE06": {"method": {"name": "HSE06 supercell at one k-point, with the atoms relaxed from where r²SCAN left them after a search in PBEsol, and corrected for its size, with r²SCAN's changes of energy in a larger supercell of 315 atoms", "program": "Our DFT code, after the semilocal runs in VASP 6.6.1, with our own scripts for the search, the relaxations and the size correction", "known_error": "As it's run here, against 9 measured levels of interstitials (all in Si or Ge), this method was 0.13 eV off on average, or 12% of the gap (28% at worst), where guessing mid-gap is 26% off. Any that it didn't find in the gap (2) count as at its edge. That missed our pass mark, since it lacked over a fifth of the levels. It gave no value for 1 more. The tests of the method as it's run here weren't blind: the calculation, and our rules for which values count, were refined after results on those cases had been seen, though nothing was fitted to them."}, "values": {"host_band_gap_eV": 3.81, "stable_charges": [0], "transition_levels": []}}, "DD-RSH-CAM": {"method": {"name": "DD-RSH-CAM supercell at one k-point, with the atoms relaxed from where r²SCAN left them after a search in PBEsol, and corrected for its size, with r²SCAN's changes of energy in a larger supercell of 315 atoms", "program": "Our DFT code, after the semilocal runs in VASP 6.6.1, with our own scripts for the search, the relaxations and the size correction", "known_error": "As it's run here, against 9 measured levels of interstitials (all in Si or Ge), this method was 0.23 eV off on average, or 20% of the gap (54% at worst), and mostly too high, where guessing mid-gap is 26% off. Any that it didn't find in the gap (2) count as at its edge. That missed our pass mark, since it lacked over a fifth of the levels. It gave no value for 1 more. The tests of the method as it's run here weren't blind: the calculation, and our rules for which values count, were refined after results on those cases had been seen, though nothing was fitted to them."}, "values": {"host_band_gap_eV": 4.02, "stable_charges": [0, -2], "transition_levels": [{"charges": "0/-2", "above_valence_band_eV": 4.0, "below_conduction_band_eV": 0.01}]}}}, "agreement": "The functionals r²SCAN, HSE06 and DD-RSH-CAM disagree on whether this defect can turn negative (an acceptor level): in r²SCAN and HSE06 it is stable at a charge of 0; in DD-RSH-CAM at 0 and −2. A level counts here however deep it is, and needn't dope the crystal. No level has a value in two of them. These results aren't independent: the hybrids start from r²SCAN's structures and spins, or from each other's, and try no other charge, and r²SCAN takes HSE06's band edges.", "formation_energy_from_the_elements_in_mid_gap": {"about": "The guest comes from its element at 0 K, and any atom that it replaces returns to its own, so no compound limits their chemical potentials. The Fermi level is in the middle of HSE06's gap, and each method has its own lowest charge there. The elements have r²SCAN's structures and magnetic orders in each method, but for weak moments and moves worth under 0.05 eV, and any change that r²SCAN found in a larger supercell is added in each. Unless it's noted otherwise, the r²SCAN and rev-vdW-DF2 values are VASP's, shifted by our DFT code's difference from it on single points in r²SCAN. The HSE06 value comes from the same code and supercells as its levels, with no dispersion forces. The rev-vdW-DF2 value comes from single points in VASP on r²SCAN's structures and spins, at each charge within 0.5 eV of the lowest in r²SCAN. HSE06's and rev-vdW-DF2's formation energies haven't been checked against measurements.", "r²SCAN": {"program": "VASP, shifted towards our DFT code", "charge": 0, "energy_eV": -1.75}, "HSE06": {"program": "our DFT code", "charge": 0, "energy_eV": -1.78, "by_charge_with_fermi_level_at_valence_band_top_eV": {"0": -1.78}}, "rev-vdW-DF2": {"program": "VASP, shifted towards our DFT code", "charge": 0, "energy_eV": -1.83}, "agreement": {"on_the_sign": "they agree", "spread_eV": 0.08, "spread_as_percent_of_the_mean_size": 4}}, "explaining_quantities": {"about": "These are for the first supercell, and the charges that came out stable, except those whose energy is only an estimate. Each functional relaxes from the last one's structure, and stops once it's predicted to gain under 8 meV more (16 in r²SCAN, after its first step), so distances may be a few hundredths of an Å off its own minimum, or still the last one's. One k-point can split bonds that should be equal, by as much as 6% for a soft centre in a narrow gap, and so a splitting of that size doesn't show a real distortion. A guest's move off its site may be false too. Orbitals are Kohn–Sham ones at the supercell's one k-point, which misses the band edges, and count from that functional's own valence-band top with no correction for the cell's charge, so they aren't transition levels. The nearest atoms needn't all be bonded.", "host_band_edges_on_r²SCAN's_structure_with_the_mean_potentials_aligned": {"r²SCAN": {"valence_band_top_eV": 0.0, "conduction_band_bottom_eV": 3.24}, "HSE06": {"valence_band_top_eV": -0.43, "conduction_band_bottom_eV": 3.37}}, "host_static_permittivity_in_r²SCAN_principal_values": [7.3, 8.0, 8.2], "r²SCAN": {"moments_and_shares": "within VASP's atomic spheres", "by_charge": {"0": {"nearest_atoms_Å": {"B": [1.38, 1.4, 1.51, 2.29]}, "largest_move_of_a_host_atom_Å": 0.56, "the_cell's_moment_μB": 0, "highest_filled_orbital": {"eV": -0.27, "percent_on_the_guest": 1}, "lowest_empty_orbital": {"eV": 3.4, "percent_on_the_guest": 0}}}}, "HSE06": {"moments_and_shares": "Hirshfeld's and Voronoi's, in our DFT code", "by_charge": {"0": {"nearest_atoms_Å": {"B": [1.38, 1.4, 1.51, 2.29]}, "largest_move_of_a_host_atom_Å": 0.57, "the_cell's_moment_μB": 0, "highest_filled_orbital": {"eV": -0.32, "percent_on_the_guest": 1}, "lowest_empty_orbital": {"eV": 3.98, "percent_on_the_guest": 0}}}}, "DD-RSH-CAM": {"moments_and_shares": "Hirshfeld's and Voronoi's, in our DFT code", "by_charge": {"0": {"nearest_atoms_Å": {"B": [1.37, 1.39, 1.5, 2.29]}, "largest_move_of_a_host_atom_Å": 0.57, "the_cell's_moment_μB": 0, "highest_filled_orbital": {"eV": -0.33, "percent_on_the_guest": 1}, "lowest_empty_orbital": {"eV": 4.19, "percent_on_the_guest": 0}}, "-2": {"nearest_atoms_Å": {"B": [1.39, 1.41, 1.46], "C": [2.16]}, "largest_move_of_a_host_atom_Å": 0.77, "the_cell's_moment_μB": 0, "highest_filled_orbital": {"eV": 0.69, "percent_on_the_guest": 4}, "lowest_empty_orbital": {"eV": 3.96, "percent_on_the_guest": 1}}}}}, "structure": {"host": {"relaxed_in": "r²SCAN", "relaxed_by": "our DFT code", "cell": {"a": 8.752, "b": 5.594, "c": 5.045, "beta": 118.81}, "sites": [["B", "2a", 0, 0, 0], ["B", "2a", 0.1853, 0, 0.6569], ["B", "2a", 0.3835, 0, 0.6313], ["B", "2a", 0.694, 0, 0.8085], ["B", "4b", 0.0249, 0.1624, 0.324], ["B", "4b", 0.1327, 0.2567, 0.1186], ["B", "4b", 0.251, 0.2543, 0.5142], ["B", "4b", 0.3567, 0.1609, 0.3041], ["C", "2a", 0.1965, 0, 0.9944], ["C", "2a", 0.5729, 0, 0.9234], ["C", "2a", 0.8176, 0, 0.701]], "starting_structure": "a calculated one from the Alexandria database"}, "defect_in_r²SCAN": {"supercell_vectors_Å": [[-4.862, 0.0, 8.841], [-8.752, -5.594, 0.0], [8.752, -5.594, 0.0]], "the_16_nearest_atoms_from_the_guest_by_charge_Å": {"0": [["B", -0.83, 1.0, 0.46], ["B", 1.22, -0.39, 0.56], ["B", -0.5, -0.78, -1.19], ["B", 1.75, -1.18, -0.89], ["B", -2.27, 0.34, -0.27], ["C", -1.28, 1.85, -0.85], ["C", 0.68, -1.11, -2.06], ["B", 1.11, -2.1, 0.61], ["C", -2.0, -0.97, -1.11], ["B", -2.06, 0.37, 1.49], ["B", 2.54, 0.31, -0.31], ["B", -0.53, 2.7, 0.54], ["B", 1.61, -1.12, 2.09], ["B", -1.08, 1.77, 1.99], ["B", -0.44, 1.74, -2.3], ["B", 2.52, 0.34, 1.46]]}}}, "notes": {"on all the methods": ["Charges from +2 to −2 were calculated, in a supercell of 120 atoms whose images lie 10.1 Å apart. There, at one mean-value k-point, away from Γ, VASP relaxed 70 defect structures with PBEsol, and then, with r²SCAN, the best at each charge that the defect held. A relaxation stops, often at its first step in the second functional, once it is predicted to gain under 4 meV more in the first or 8 meV in the second (16 after its first step), and that gain is counted. One that runs out of steps may have up to 50 meV left. The size correction (after Kumagai and Oba) uses a static permittivity of 7.3 to 8.2 by axis. Of the structures in PBEsol, 24 began from random places, at charges of 0 and −2. Where PBEsol left other forms near the best there, the lowest few were relaxed in r²SCAN too. Last, one in PBEsol began from the best structure of a nearby charge. That stage found no clearly lower state that is counted.", "Only its likeliest places and some random ones were calculated, so a lower one may have been missed.", "A guest that takes a host atom's site, and leaves that atom between the others, can count as this defect too, but the search often misses such forms. The values aren't compared with those of the two as separate defects, which may cost less.", "Only the nearest neighbours are listed, so longer bonds may be left out.", "Every value leaves out spin–orbit coupling, which in r²SCAN hardly changes the host's gap.", "The host was relaxed with its symmetry kept. On a coarser k-mesh that both codes took, VASP's gap with the supercell's PAW files differs from our DFT code's in HSE06 by −0.003 eV (−0.1%), and in DD-RSH-CAM by −0.001 eV (+0.0%).", "DD-RSH-CAM's share of exact exchange comes from the electronic permittivity in r²SCAN, and wasn't made self-consistent. Fitted to the screening in the random-phase approximation on r²SCAN's bands, its inverse range is 1.51 Å⁻¹.", "The search can still miss a lower structure. In 91 settled defects of a random sample, twelve further random starting structures at each charge that they held lowered the least energy at some Fermi level by over 0.1 eV in 11, in r²SCAN's first supercell. The median of those falls was 0.4 eV (17% of the gap), and the largest 1.9 eV. Counting unstable charges too, 27 of 424 states fell by over 0.1 eV. This record's values include no such further random structures.", "To scale any error here, 0.1 eV is 2.6% of this crystal's gap in HSE06. The tests and other runs of ours that the methods' notes cite mostly used earlier builds of the programs."], "on r²SCAN": ["Aligned by the mean electrostatic potential, HSE06's valence-band top lies 0.43 eV below r²SCAN's, and its conduction-band bottom 0.13 eV above r²SCAN's, whose gap is 3.24 eV with the supercell's settings. Unless it is said below, a deep level stays put while those edges move, so its depth changes by that edge's shift.", "With r²SCAN, VASP also relaxed the states that are stable or nearly so in a larger supercell, of 315 atoms whose images lie 13.3 Å apart, and corrected them likewise. That changed their energies by −0.08 eV at 0 and −0.03 eV at −2. The results include those changes, while the structures are the first cell's. Any other charge takes the change of the nearest one that was repeated. Counting from the valence-band top, the first cell alone gave no level in the gap.", "The defect is neutral at every Fermi level, with no level in the gap. No negative state was found to be stable in the gap (though the crossing (0/−2) lies only 0.16 eV inside the conduction band).", "At a charge of 0, it has 3 B at 1.38 to 1.51 Å.", "At a charge of −2 it or the atoms near it can rearrange, but the best such structure that was found misses being stable by 0.33 eV where it comes nearest: it has 3 B at 1.40 to 1.49 Å, and one C atom has moved 0.8 Å away from it.", "From its element at 0 K, whatever else that would form, it costs 4.32 eV less.", "With the Fermi level at the valence-band top, the formation energy is 3.97 eV at a charge of +2 and 8.42 eV at −1. By these runs those charges are never stable, and in a larger cell the defect may not keep them.", "O₂ is taken as no richer than at 1000 K and 1 bar, and all else is at 0 K.", "At a charge of +1, where it isn't stable, the last carriers may be the band's own, which only so small a cell holds near the defect. HSE06 often makes so wide a gap too narrow, by a few tenths of an eV or, in the widest, by over 2 eV, so levels may lie further from one edge or both than is given, and one just inside the true gap may be missed. The edges' error also passes into the formation energies of charged states, and of those with a shallow or localised carrier.", "The chemical potentials rest on energies at 0 K in r²SCAN, by our DFT code, of the elements, the host and any competing phases, each relaxed within its symmetry and searched for lower magnetic states in small cells. Those phases were picked from lists of known and predicted crystals by earlier calculations and learned potentials' estimates, so one may have been missed. Unmeasured cells that seem to be only the host with a little of the guest weren't counted."], "on HSE06": ["Our DFT code then relaxed the perfect cell and five of the defect's structures in HSE06, on the same lattice. The perfect cell's atoms hardly moved. The valence-band top and the gap of 3.81 eV are HSE06's by our DFT code for the crystal's own cell, whose atoms were relaxed likewise, but on a k-mesh and with its symmetry kept. That widened the gap by 0.01 eV.", "At each structure's end our DFT code searched for a lower electronic state, with the net spin free. The atoms were held in that search, so it can miss a state that is lower only once they have moved. For the states that count it found none more than 0.03 eV lower.", "With r²SCAN, VASP also relaxed the states that are stable or nearly so in a larger supercell, of 315 atoms whose images lie 13.3 Å apart, and corrected them likewise. That changed their energies by −0.08 eV at 0 and −0.03 eV at −2. HSE06 wasn't run in that cell, and its energies at those charges are given the same changes. Any other charge takes the change of the nearest one that was repeated.", "The defect is neutral at every Fermi level, with no level found in the gap. No positive state was found to be stable in the gap (though the crossing (+1/0) lies only 0.47 eV inside the valence band). No negative state was found to be stable in the gap (though the crossing (0/−2) lies only 0.10 eV inside the conduction band).", "Counting from the valence-band top, the study from r²SCAN's energies, in HSE06's gap of 3.80 eV on r²SCAN's structure, has no level in the gap.", "At a charge of 0, it has 3 B at 1.38 to 1.51 Å.", "At a charge of −2 it can rearrange, but the best such structure that was found misses being stable by 0.20 eV where it comes nearest: it has 3 B at 1.40 to 1.47 Å, and one C atom has moved 0.8 Å away from it.", "The defect's own relaxation in HSE06 gained 0.02 eV at +2, 0.03 eV at +1, 0.01 eV at 0, 0.01 eV at −1 and 0.01 eV at −2.", "HSE06 often makes so wide a gap too narrow, by a few tenths of an eV or, in the widest, by over 2 eV, so levels may lie further from one edge or both than is given, and one just inside the true gap may be missed."], "on DD-RSH-CAM": ["Our DFT code then relaxed the perfect cell and five of the defect's structures in DD-RSH-CAM, on the same lattice. The perfect cell's atoms hardly moved. The valence-band top and the gap of 4.02 eV are DD-RSH-CAM's by our DFT code for the crystal's own cell, whose atoms were relaxed likewise, but on a k-mesh and with its symmetry kept. That narrowed the gap by 0.01 eV. DD-RSH-CAM's share of exact exchange falls from 100% at short range to 15% at long range, which is the inverse of the crystal's electronic permittivity, and is half way between at 0.3 Å.", "At each structure's end our DFT code searched for a lower electronic state, with the net spin free. The atoms were held in that search, so it can miss a state that is lower only once they have moved. For the states that count it found none more than 0.03 eV lower.", "With r²SCAN, VASP also relaxed the states that are stable or nearly so in a larger supercell, of 315 atoms whose images lie 13.3 Å apart, and corrected them likewise. That changed their energies by −0.08 eV at 0 and −0.03 eV at −2. DD-RSH-CAM wasn't run in that cell, and its energies at those charges are given the same changes. Any other charge takes the change of the nearest one that was repeated.", "As the Fermi level rises through the gap, the defect's charge goes from 0 to −2. (0/−2) lies 4.00 eV above the valence-band top and 0.01 eV below the conduction-band bottom. It takes more than one electron at once (negative U), and there the charge −1 lies 2.01 eV higher. No positive state was found to be stable in the gap (though the crossing (+1/0) lies only 0.36 eV inside the valence band).", "Counting from the valence-band top, the study from r²SCAN's energies, in HSE06's gap of 3.8 eV, has no level in the gap.", "At a charge of −2, it has 3 B at 1.39 to 1.46 Å, and one C atom has moved 0.8 Å away from it. At a charge of 0, it has 3 B at 1.37 to 1.50 Å.", "The defect's own relaxation in DD-RSH-CAM gained 0.03 eV at +2, 0.04 eV at +1, 0.02 eV at 0, 0.02 eV at −1 and 0.02 eV at −2.", "That near the conduction-band bottom, and at so high a charge, (0/−2) may not lie in the gap at all, given the error of the correction for the cell's size."]}, "run_times": ["HSE06 single point, with a search for lower states, in our DFT code (120 atoms): 14 s on one H200.", "HSE06 relaxation, with a search for lower states, in our DFT code, 4 runs (120 to 121 atoms): 9 to 32 s each on one H200.", "HSE06 band edges of the host in our DFT code, 2 runs (15 atoms): 30 to 89 s each on 16 vCPUs (AMD EPYC, Intel Xeon).", "HSE06 relaxation of the host's own cell in our DFT code (15 atoms): 28 s on 8 vCPUs (AMD EPYC).", "HSE06 relaxation, with a search for lower states, in our DFT code, 2 runs (121 atoms): 438 to 712 s each on 8 vCPUs (Intel Xeon).", "DD-RSH-CAM single point, with a search for lower states, in our DFT code (120 atoms): 19 s on one H200.", "DD-RSH-CAM relaxation, with a search for lower states, in our DFT code, 4 runs (120 to 121 atoms): 18 to 33 s each on one H200.", "DD-RSH-CAM band edges of the host in our DFT code, 2 runs (15 atoms): 32 to 36 s each on 16 vCPUs (AMD EPYC).", "DD-RSH-CAM relaxation of the host's own cell in our DFT code (15 atoms): 44 s on 8 vCPUs (AMD EPYC).", "DD-RSH-CAM relaxation, with a search for lower states, in our DFT code, 2 runs (121 atoms): 665 to 712 s each on 8 vCPUs (AMD EPYC, Intel Xeon).", "HSE06 single point of a reference in our DFT code (2 atoms): 10 s on 8 vCPUs (AMD EPYC).", "r²SCAN single point, with a search for lower states, in our DFT code, 2 runs (120 to 121 atoms): 53 to 67 s each on 8 vCPUs (Intel Xeon).", "r²SCAN single point of a reference in our DFT code (2 atoms): 9 s on 8 vCPUs (AMD EPYC)."]}